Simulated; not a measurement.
{"formula": "AgInTeS", "space_group": "Cc", "property": "point defect", "of": {"defect": "F on S's site"}, "method": {"name": "HSE06 supercell at one k-point, with the atoms held where r²SCAN+rVV10 left them after a search in PBEsol, and corrected for its size", "program": "VASP 6.6.1, with our DFT code for the band gap and the permittivities, and pydefect 0.10.1 for the correction"}, "notes": ["Charges from +1 to −1 were calculated, in a supercell of 48 atoms whose images lie 11.4 Å apart. There, at one mean-value k-point, away from Γ, VASP relaxed eleven defect structures with PBEsol, and then, with r²SCAN+rVV10, the best at each charge that the defect held. A relaxation stops, often at its first step in the second functional, once it is predicted to gain under 4 meV more in the first or 8 meV in the second, and that gain is counted. One that runs out of steps may have up to 50 meV left. The size correction (after Kumagai and Oba) uses a static permittivity of 10.8 to 12.1 by axis.", "Only the nearest neighbours are listed, so longer bonds may be left out.", "The remaining notes are on the crystal's structure and ground state.", "r²SCAN+rVV10 puts Cu's and Ag's filled d levels too high, so such a compound's gap is typically 0.6 to 1.1 eV too narrow, and can close."], "caution": "Some of these results are doubtful; see the notes after them.", "values": {"host_band_gap_eV": 1.15, "stable_charges": [1, -1], "further_charges_may_be_stable": true, "transition_levels": [{"charges": "+1/-1", "above_valence_band_eV": 1.09, "below_conduction_band_eV": 0.06}]}, "structure": {"cell": {"a": 8.691, "b": 8.729, "c": 7.32, "beta": 124.99}, "sites": [["Ag", "4a", 0, 0.1568, 0], ["In", "4a", 0.0345, 0.3861, 0.5001], ["Te", "4a", 0.1433, 0.1172, 0.7469], ["S", "4a", 0.1464, 0.3856, 0.2531]], "relaxed_in": "r²SCAN+rVV10", "starting_structure": "a calculated one from the Open Quantum Materials Database"}, "ground_state": {"method": "r²SCAN+rVV10", "program": "our DFT code", "energy_above_hull_meV_per_atom": 34, "magnetic_order": "none"}, "repeats": [{"of": "the study of a defect in HSE06", "report": ["Our DFT code repeated one HSE06 run for each charge that counts, on the structure that was picked from VASP's runs, with its own PAW files. Counting from the valence-band top, it has (+1/−1) at 1.07 eV (1.09 eV). VASP's values are in brackets. The gap, the step from the supercell's k-point to the true valence-band top and the permittivity weren't repeated. Our DFT code's orbitals weren't examined, so VASP's runs decide which states count."], "run_times": {"this_calculation": ["Our DFT code, HSE06 single point, 4 runs (48 atoms, 1 k-point): from 91 s to 3.5 min (spin-polarised) on 16 vCPUs (Intel Xeon), summing to 8.8 min.", "pydefect, finite-size charge corrections, 2 runs: 2 s each on 4 vCPUs (AMD EPYC).", "Our DFT code, r²SCAN+rVV10 single point with band energies (8 atoms, 80 k-points, bands at 26 k-points): 20 s on 4 vCPUs (Intel Xeon).", "Together these used 2.4 vCPU-hours."]}}], "notes_on_the_results": {"notes": ["VASP then ran HSE06 on three of the defect's structures and on the perfect cell, with the atoms held. Those are the states that were stable in r²SCAN or might become so, and the hybrid hasn't tested any other charge. The valence-band top is the perfect cell's highest level, moved by r²SCAN's step from its k-point to the true top, and the gap of 1.2 eV is HSE06's by our DFT code. These values leave out spin–orbit coupling, which narrows the ground state's gap by 0.05 eV.", "As the Fermi level rises through the gap, the defect's charge goes from +1 to −1. (+1/−1) lies 1.09 eV above the valence-band top and 0.06 eV below the conduction-band bottom. It takes more than one electron at once, but there the charge 0 lies 0.05 eV higher by a hydrogen-like estimate, so near that a negative U isn't shown.", "Counting from the valence-band top, the study from r²SCAN+rVV10's energies, in the same gap, has (+1/−1) at 0.93 eV.", "At a charge of +1, it has 2 In at 2.17 Å, where S had 2 In at 2.50 Å and 2 Ag at 2.52 to 2.55 Å (of which 2 Ag are now 3.67 to 3.82 Å away), and lies 0.7 Å off the site, and 2 Ag atoms have moved 0.7 to 0.8 Å away from the defect's site. At a charge of −1, it has 2 In at 2.07 to 2.61 Å and 1 Ag at 2.54 Å, where S had 2 In at 2.50 Å and 2 Ag at 2.52 to 2.55 Å (of which 1 Ag is now 3.45 Å away), and lies 1.1 Å off the site, and one In atom has moved 1.1 Å towards the defect's site.", "The level (+1/−1) lies so near the conduction-band bottom that the charge −1 may not be stable."], "on_the_method": {"known_error": "Twenty donors' levels were 0.13 eV from measured ones on average, but the eight deeper than 0.1 eV were 0.3 off and the worst 1.2."}}, "run_times": {"this_property": ["Our DFT code, r²SCAN single point, 2 runs (8 atoms): 7 s (45 k-points) and 15 s (180 k-points) on 4 vCPUs (AMD EPYC).", "Our DFT code, r²SCAN single point with band energies (8 atoms, 5×5×5 k-mesh, bands at 171 k-points): 21 s on 16 vCPUs (AMD EPYC).", "Our DFT code, r²SCAN single point with band energies (8 atoms, 5×5×5 k-mesh, bands at 5 k-points): 23 s on 4 vCPUs (AMD EPYC).", "Our DFT code, HSE06 single point with band energies (8 atoms, 75 k-points, bands at 1 k-point): 2.2 min on 16 vCPUs (AMD EPYC).", "Our DFT code, HSE06 single point (8 atoms, 75 k-points): 1.8 min on 16 vCPUs (AMD EPYC).", "Our DFT code, r²SCAN single point with band energies (8 atoms, 80 k-points, bands at 4 k-points): 12 s on 4 vCPUs (AMD EPYC).", "Our DFT code, r²SCAN DFPT Γ-point phonons, permittivity and Born charges with their ground state (8 atoms, 180 k-points, further k-points of its own for the field's response): 2.6 min on 16 vCPUs (AMD EPYC).", "pydefect, finite-size charge corrections, 16 runs: 2 to 3 s each on 4 vCPUs, summing to 33 s.", "Its runs, timed or not, include those on the perfect crystal, and the semilocal search for the defect's structures."]}}